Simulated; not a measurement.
{"material": "Hf(0001) on Al-ended Ti₂AlC(0001) (211 MAX structure)", "family": "metal films on conducting carbides and nitrides", "design": {"metal": "Hf(0001)", "substrate": "Ti2AlC(0001):Al"}, "interface": "Hf(0001) on Al-ended Ti₂AlC(0001) (211 MAX structure)", "metal_structure": "hcp", "model": "A clean film on a clean face, at 0 K. It is strained to a common cell with at least six of its atoms to a layer, and never to a smaller one or a multiple of that, even where the two lattices match, so it usually meets the face at many different sites. The work of adhesion is the work to part them, or twice the metal's surface energy if that is less. The contact angle follows from it by the Young–Dupré equation.", "method": "r²SCAN+rVV10 with PAW at 450 eV, in the DFT code. The learned potential PET-MAD searched for the face's reconstruction and the film's placing, and DFT relaxed the lowest that it found, with the ceramic's lower half held and the film's outer layers rigid. There is no dipole correction. Each material's crystal and surface energy, and an insulator's band edges, were calculated once beforehand, and aren't among this design's timed runs.", "check_against_measurements": {"summary": "The work of adhesion was compared with published wetting, mostly read at second hand (Samsonov 1980, Xiao 1996, Nicholas 1998, Frage 2002, and others). Nearly all is of liquid drops, whose works were divided by 0.78, the median ratio of the liquids' measured tensions to the calculated surface energies. Only six pairs on these crystals were scored, too few for a verdict. Changes between Ag, Cu, Co and Ni on TiN were 0.89 J/m² off, against 1.68 for predicting none. The one change of substrate was 2.7 J/m² off, against a single doubtful angle for Co on ZrN, so the least change is supported only for a change of metal. On TiN and TiC, Ag, Cu, Co and Sn came out 0.5 to 1.2 J/m² too high. Pairs that reacted in the laboratory or were disputed were left out, though some are allowed here, such as Co on TiC. The angle was not scored, and the height is unchecked. Those six are all on the rock salt structure. Two that were found later, Cu on Mo₂C and Ag on Ti₂SnC, were missed by 0.1 and 0.2 J/m². The second was calculated to wet fully, so its value is just twice silver's surface energy. The other structures are unchecked, as are films of Sb, Bi and compounds.", "properties": {"work of adhesion": {"bar": "missed, with an error in a change of 1.30 J/m² where at most 0.45 was allowed, on 4 independent changes where 8 were needed", "least_change_taken_as_resolved": "1.5 J/m²"}}}, "known_limit": "The work to part is the strained film's, while the metal's surface energy is the unstrained one. The contact angle, the cap on the work of adhesion and any interface energy therefore mix the two, and may be biased where the strain changes the film's area by over 5%, as it does in this cell. The size of that bias wasn't calculated.", "warnings": ["This face's ending names its highest atoms, or an ionic crystal's highest cation, which needn't make up its whole outer plane."], "work_of_adhesion_J_per_m2": 3.54, "work_to_part_J_per_m2": 3.54, "work_to_part_before_sides_relax_J_per_m2": 3.85, "work_to_part_by_PET_MAD_J_per_m2": 3.35, "given_back_as_sides_relax_J_per_m2": {"film": 0.07, "ceramic": 0.25}, "contact_angle_degrees": 51, "metal_surface_energy_J_per_m2": 2.17, "ceramic_surface_energy_mean_of_both_faces_J_per_m2": 2.33, "first_layer_above_highest_ceramic_atom_angstrom": 2.43, "first_layer_to_nearest_ceramic_atom": {"Hf–Al": {"least_angstrom": 2.8, "mean_angstrom": 2.84, "film_atoms": 7, "film_atoms_near_the_least": 7, "near_means_within_angstrom": 0.35}, "Hf–Ti": {"least_angstrom": 4.8, "mean_angstrom": 4.85, "film_atoms": 7, "film_atoms_near_the_least": 7, "near_means_within_angstrom": 0.35}, "Hf–C": {"least_angstrom": 5.89, "mean_angstrom": 5.98, "film_atoms": 7, "film_atoms_near_the_least": 7, "near_means_within_angstrom": 0.35}}, "in_the_top_angstrom_of_a_cell_of_the_bare_face": "1 Al", "area_angstrom2": 56.4, "film_principal_strains": [-0.0428, -0.0428], "angle_as_laid_between_film_shortest_in_plane_bond_and_face_shortest_repeat_degrees": 21.8, "k_mesh": [4, 4, 1], "crystals": ["Ti₂AlC is indexed in P63/mmc, with a = 3.049 Å, c = 13.687 Å, as DFT relaxed it. It started from the Materials Project's entry mp-12990, which PET-MAD relaxed first."], "structure_relaxed_by_PET_MAD": {"cell_angstrom": [[-1.525, 7.923, 0.0], [-7.624, 2.641, 0.0], [0.0, 0.0, 32.59]], "elements": ["Al", "Al", "Al", "Al", "Al", "Al", "Al", "Ti", "Ti", "Ti", "Ti", "Ti", "Ti", "Ti", "C", "C", "C", "C", "C", "C", "C", "Ti", "Ti", "Ti", "Ti", "Ti", "Ti", "Ti", "Al", "Al", "Al", "Al", "Al", "Al", "Al", "Ti", "Ti", "Ti", "Ti", "Ti", "Ti", "Ti", "C", "C", "C", "C", "C", "C", "C", "Ti", "Ti", "Ti", "Ti", "Ti", "Ti", "Ti", "Hf", "Hf", "Hf", "Hf", "Hf", "Hf", "Hf", "Hf", "Hf", "Hf", "Hf", "Hf", "Hf", "Hf", "Hf", "Hf", "Hf", "Hf", "Hf", "Hf", "Hf", "Hf", "Hf", "Hf", "Hf", "Hf", "Hf", "Hf"], "positions_angstrom": [[-2.466, 3.383, 16.896], [-7.4, 6.33, 16.989], [-1.993, 0.432, 16.895], [-6.373, 3.64, 16.987], [-1.528, 6.168, 16.927], [-6.274, 9.399, 16.899], [-4.544, 5.855, 16.992], [-1.476, 4.417, 14.61], [-6.054, 7.076, 14.666], [-7.68, 4.425, 14.66], [-4.573, 4.343, 14.66], [-7.668, 9.719, 14.608], [-3.054, 1.761, 14.604], [-3.065, 6.989, 14.61], [-7.601, 7.932, 13.484], [-4.574, 7.915, 13.465], [-6.102, 5.282, 13.531], [-3.056, 5.254, 13.483], [-4.585, 2.639, 13.464], [-1.524, 2.647, 13.464], [-0.026, 0.015, 13.483], [-3.05, 3.519, 12.325], [-7.607, 6.163, 12.343], [-1.53, 0.878, 12.326], [-6.113, 3.535, 12.343], [-1.528, 6.161, 12.329], [-6.102, 8.804, 12.326], [-4.586, 6.144, 12.343], [-1.525, 4.401, 10.059], [-6.099, 7.042, 10.059], [-7.624, 4.401, 10.059], [-4.574, 4.401, 10.059], [-7.624, 9.683, 10.059], [-3.049, 1.761, 10.059], [-3.049, 7.042, 10.059], [-3.05, 3.52, 7.792], [-7.624, 6.161, 7.792], [-1.525, 0.88, 7.792], [-6.1, 3.52, 7.792], [-1.525, 6.161, 7.792], [-6.1, 8.802, 7.792], [-4.575, 6.161, 7.792], [-7.624, 7.922, 6.618], [-4.575, 7.922, 6.618], [-6.099, 5.281, 6.618], [-3.05, 5.281, 6.618], [-4.575, 2.641, 6.618], [-1.525, 2.641, 6.618], [-1.525, 7.922, 6.618], [-1.525, 4.401, 5.5], [-6.099, 7.042, 5.5], [-7.624, 4.401, 5.5], [-4.575, 4.401, 5.5], [-7.624, 9.683, 5.5], [-3.05, 1.761, 5.5], [-3.05, 7.042, 5.5], [-12.992, 13.967, 19.324], [-10.393, 12.19, 19.311], [-8.026, 10.105, 19.403], [-13.229, 10.827, 19.327], [-10.844, 9.136, 19.399], [-10.121, 15.101, 19.399], [-15.255, 15.849, 19.44], [-14.606, 14.201, 21.978], [-12.202, 12.328, 21.879], [-9.802, 10.46, 21.943], [-7.398, 8.539, 21.946], [-12.626, 9.308, 21.978], [-11.787, 15.342, 21.944], [-9.379, 13.47, 21.973], [-12.858, 13.972, 24.576], [-10.462, 12.086, 24.576], [-8.066, 10.2, 24.576], [-13.294, 10.954, 24.576], [-10.898, 9.068, 24.576], [-10.027, 15.104, 24.576], [-15.254, 15.859, 24.576], [-14.601, 14.224, 27.09], [-12.205, 12.337, 27.09], [-9.809, 10.451, 27.09], [-7.413, 8.565, 27.09], [-12.641, 9.319, 27.09], [-11.769, 15.356, 27.09], [-9.373, 13.469, 27.09]]}, "structure_relaxed_by_DFT": {"cell_angstrom": [[-1.525, 7.923, 0.0], [-7.624, 2.641, 0.0], [0.0, 0.0, 32.59]], "elements": ["Al", "Al", "Al", "Al", "Al", "Al", "Al", "Ti", "Ti", "Ti", "Ti", "Ti", "Ti", "Ti", "C", "C", "C", "C", "C", "C", "C", "Ti", "Ti", "Ti", "Ti", "Ti", "Ti", "Ti", "Al", "Al", "Al", "Al", "Al", "Al", "Al", "Ti", "Ti", "Ti", "Ti", "Ti", "Ti", "Ti", "C", "C", "C", "C", "C", "C", "C", "Ti", "Ti", "Ti", "Ti", "Ti", "Ti", "Ti", "Hf", "Hf", "Hf", "Hf", "Hf", "Hf", "Hf", "Hf", "Hf", "Hf", "Hf", "Hf", "Hf", "Hf", "Hf", "Hf", "Hf", "Hf", "Hf", "Hf", "Hf", "Hf", "Hf", "Hf", "Hf", "Hf", "Hf", "Hf"], "positions_angstrom": [[-2.45, 3.379, 16.9], [-7.4, 6.353, 16.94], [-1.974, 0.427, 16.901], [-6.384, 3.633, 16.94], [-1.526, 6.168, 16.911], [-6.272, 9.42, 16.902], [-4.524, 5.859, 16.943], [-1.482, 4.419, 14.613], [-6.056, 7.072, 14.656], [-7.674, 4.426, 14.655], [-4.572, 4.347, 14.656], [-7.661, 9.714, 14.614], [-3.051, 1.762, 14.61], [-3.059, 6.997, 14.614], [-7.602, 7.934, 13.483], [-4.568, 7.921, 13.467], [-6.1, 5.282, 13.528], [-3.052, 5.258, 13.483], [-4.582, 2.637, 13.466], [-1.528, 2.65, 13.467], [-0.022, 0.014, 13.483], [-3.049, 3.522, 12.329], [-7.606, 6.164, 12.342], [-1.527, 0.88, 12.329], [-6.111, 3.538, 12.342], [-1.526, 6.163, 12.326], [-6.101, 8.805, 12.329], [-4.584, 6.146, 12.343], [-1.525, 4.401, 10.059], [-6.099, 7.042, 10.059], [-7.624, 4.401, 10.059], [-4.574, 4.401, 10.059], [-7.624, 9.683, 10.059], [-3.049, 1.761, 10.059], [-3.049, 7.042, 10.059], [-3.05, 3.52, 7.792], [-7.624, 6.161, 7.792], [-1.525, 0.88, 7.792], [-6.1, 3.52, 7.792], [-1.525, 6.161, 7.792], [-6.1, 8.802, 7.792], [-4.575, 6.161, 7.792], [-7.624, 7.922, 6.618], [-4.575, 7.922, 6.618], [-6.099, 5.281, 6.618], [-3.05, 5.281, 6.618], [-4.575, 2.641, 6.618], [-1.525, 2.641, 6.618], [-1.525, 7.922, 6.618], [-1.525, 4.401, 5.5], [-6.099, 7.042, 5.5], [-7.624, 4.401, 5.5], [-4.575, 4.401, 5.5], [-7.624, 9.683, 5.5], [-3.05, 1.761, 5.5], [-3.05, 7.042, 5.5], [-12.97, 13.985, 19.337], [-10.39, 12.167, 19.336], [-8.02, 10.118, 19.384], [-13.252, 10.839, 19.337], [-10.853, 9.136, 19.384], [-10.113, 15.096, 19.384], [-15.255, 15.852, 19.417], [-14.609, 14.207, 21.935], [-12.202, 12.329, 21.819], [-9.798, 10.467, 21.881], [-7.394, 8.538, 21.882], [-12.625, 9.308, 21.935], [-11.791, 15.345, 21.883], [-9.376, 13.476, 21.933], [-12.86, 13.965, 24.554], [-10.464, 12.079, 24.554], [-8.068, 10.192, 24.554], [-13.295, 10.947, 24.554], [-10.899, 9.061, 24.554], [-10.028, 15.097, 24.554], [-15.256, 15.851, 24.554], [-14.602, 14.216, 27.067], [-12.206, 12.33, 27.067], [-9.81, 10.444, 27.067], [-7.414, 8.558, 27.067], [-12.642, 9.312, 27.067], [-11.77, 15.348, 27.067], [-9.374, 13.462, 27.067]]}, "run_times": ["search of a film's placings with PET-MAD (84 atoms): 37 s on 16 vCPUs (AMD EPYC).", "r²SCAN+rVV10 relaxation of a slab, 5 runs (28 to 84 atoms): 39 to 343 s each on 16 vCPUs (AMD EPYC, Intel Xeon)."]}